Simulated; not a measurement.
{"formula": "Rb4Zn2SnGe", "space_group": "Amm2", "property": "relaxed structure and formation energy", "method": {"name": "r²SCAN", "program": "dft", "known_error": "On alloys and other crystals with few anions or none in our tests, it missed measured formation enthalpies by 0.05 eV per atom and volumes by 1.5% on average. Its competing phases and elements may have used any of our builds. Put on one zero, their energies agreed within 0.13 meV per atom in nine of ten, but about one magnetic run in fifty ended in another state."}, "notes": ["A learned potential took the relaxation's first steps, and DFT finished it. No distortion of lower symmetry was looked for, except any that an order of spins or orbitals brings, so the crystal may be unstable against one.", "The values with spin–orbit coupling rest on a further run, with no atom moved. All the others leave it out.", "The hull is built from a list of measured and predicted phases of these elements, in the same method. Most of those were relaxed by a learned potential and then loosely by DFT, which in a few left the potential's cell as it was.", "A label such as Rb1 counts that element's sites, in the structure's order.", "The formation energy is relative to bcc Rb, hcp Zn, grey Sn and diamond Ge.", "Our list of phases has no other structure of this formula, so none was compared."], "caution": "Some of these results are doubtful; see the notes after them.", "structure": {"cell": {"a": 6.583, "b": 11.2, "c": 8.054}, "sites": [["Rb", "4d", 0, 0.1624, 0], ["Rb", "4e", 0.5, 0.1704, 0.3025], ["Zn", "4c", 0.2716, 0, 0.6698], ["Sn", "2a", 0, 0, 0.4363], ["Ge", "2b", 0.5, 0, 0.9002]], "relaxed_in": "r²SCAN", "before_relaxation": {"source": "a calculated one from the Open Quantum Materials Database", "space_group": "Amm2", "cell": {"a": 6.561, "b": 11.216, "c": 8.196}, "sites": [["Rb", "4d", 0, 0.1653, 0], ["Rb", "4e", 0.5, 0.1723, 0.296], ["Zn", "4c", 0.2676, 0, 0.6631], ["Sn", "2a", 0, 0, 0.4226], ["Ge", "2b", 0.5, 0, 0.8953]]}}, "values": {"formation_energy_eV_per_atom": -0.209, "energy_above_hull_meV_per_atom": 0, "cohesive_energy_eV_per_atom": 1.84, "band_gap_eV": 0.63, "gap_is_direct": false, "least_direct_gap_eV": 0.7, "density_g_per_cm3": 3.71, "volume_Å3_per_atom": 37.11, "magnetic_order": "none", "formation_energy_with_spin_orbit_eV_per_atom": -0.21, "band_gap_with_spin_orbit_eV": 0.63, "least_direct_gap_with_spin_orbit_eV": 0.7, "dimensions_of_bonding": 3, "is_polar": true, "nearest_neighbours_Å": {"Zn–Ge": 2.39, "Zn–Sn": 2.59, "Rb–Rb": 3.64, "Rb–Ge": 3.76}, "neighbours": {"Rb1": "7 Rb (1 at 3.64 and 6 at 4.10 to 4.48 Å), 2 Zn at 3.68 Å, 2 Sn at 3.82 and 3.96 Å and 2 Ge at 3.85 Å [2 more Zn at 4.40 Å]", "Rb2": "2 Ge at 3.76 and 3.77 Å, 7 Rb at 3.82 to 4.40 Å, 4 Zn (2 at 3.83 and 2 at 4.13 Å) and 2 Sn at 3.95 Å", "Zn": "1 Ge at 2.39 Å, 1 Sn at 2.59 Å (Ge–Zn–Sn 175°), 1 Zn at 3.01 Å and 6 Rb (2 at 3.68, 2 at 3.83 and 2 at 4.13 Å) [1 more Zn at 3.58 Å]", "Sn": "2 Zn at 2.59 Å (87° apart) and 8 Rb (2 at 3.82, 4 at 3.95 and 2 at 3.96 Å)", "Ge": "2 Zn at 2.39 Å (78° apart) and 8 Rb (2 at 3.76, 2 at 3.77 and 4 at 3.85 Å)"}, "lowest_mixture_of_other_formulas": [{"formula": "Rb2ZnGe", "space_group": "Cmcm", "share_of_atoms": 0.5, "formation_energy_eV_per_atom": -0.18, "structure_is_by_analogy": true}, {"formula": "Rb2ZnSn", "space_group": "Cmcm", "share_of_atoms": 0.5, "formation_energy_eV_per_atom": -0.234, "structure_is_from": "OQMD"}], "energy_above_that_mixture_meV_per_atom": -2}, "notes_on_the_results": {"notes": ["With a gap as narrow as this crystal's, r²SCAN can put the wrong valley lowest, as it does in Ge.", "The relaxed crystal is itself among the listed phases, one from OQMD.", "No moments survive from a start with parallel spins.", "The band gap is indirect, from the zone-boundary point k = (0, 1, 0) to Γ. The least direct gap lies at Γ. Here k is in the reciprocal axes of the conventional cell.", "At its size, the gap in r²SCAN is typically 20 to 40% too narrow, by our tests, and can be under half the real one."]}, "run_times": {"relaxation_and_ground_state": ["The learned potential PET-MAD, first guess at the structure, which DFT may not use (8 atoms): 18 s on 4 vCPUs (AMD EPYC).", "r²SCAN single point, 3 runs (8 atoms): from 16 s (36 k-points) to 35 s (192 k-points) on 4 vCPUs (Intel Xeon), summing to 84 s.", "r²SCAN relaxation (8 atoms, 72 k-points, 6 steps): 34 s on 4 vCPUs (Intel Xeon).", "r²SCAN relaxation (8 atoms, 144 k-points, 4 steps): 18 s on 16 vCPUs (Intel Xeon).", "r²SCAN single point with band energies (8 atoms, 105 k-points, bands at 102 k-points): 7 s on 16 vCPUs (AMD EPYC).", "r²SCAN single point with band energies (8 atoms, 105 k-points, bands at 15 k-points): 20 s on 4 vCPUs (Intel Xeon).", "r²SCAN+SOC single point with band energies (8 atoms, 36 k-points, bands at 11 k-points): 14 s on 16 vCPUs (Intel Xeon).", "Together these used 21 vCPU-minutes."]}}